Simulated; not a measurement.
{"formula": "Sr2CoZnN", "space_group": "P4/mmm", "property": "surface energy and work function", "of": {"face": "(0 0 1)", "terminations": ["Sr2N, with CoZn at 1.79 Å beneath it as cut", "CoZn, with Sr2N at 1.79 Å beneath it as cut"]}, "method": {"name": "r²SCAN on a slab", "program": "dft", "known_error": "In our r²SCAN tests on four faces of Fe and Ni, work functions were 0.25 to 1.0 eV too low, and Fe's mean surface energy matched measurement; other magnets' are untested."}, "notes": ["The slab was started in the crystal's magnetic order, and no other was tried at the face.", "The surface stress is rough: in our test on one face of a metal, it went from 0.8 to 1.9 N/m with the mesh and the thickness.", "The moments are sizes, for each element's outermost atoms, however deep those lie. Each is within a sphere whose radius is about 0.4 of its atom's shortest bond, so a change in that bond at the face changes the value by that alone.", "The cut breaks 13.5 Sr–Co (3.26 Å), 13.5 Sr–Zn (3.26 Å) and 3.4 Co–N (1.79 Å) bonds per nm², for the two new faces together.", "The slab's two sides differ, so its energy and stress are their means, and any pair of numbers is in the order of the terminations.", "The slab is bare and stoichiometric. A learned potential (PET-OMat) chose its cut and starting positions, from which r²SCAN relaxed it, with its middle held. A reconstruction may have been missed, and no other thickness was tried.", "The remaining notes are on the crystal's structure and ground state.", "r²SCAN can give a metal moments that are too large, or that the real one lacks, and can choose the wrong order.", "r²SCAN puts the magnetic metals Cr, Fe and Co too low in energy beside many of their compounds, so this crystal's energy above the hull may be too high."], "caution": "Some of these results are doubtful; see the notes after them.", "structure": {"cell": {"a": 5.444, "c": 3.571}, "sites": [["Sr", "2e", 0, 0.5, 0.5], ["Co", "1a", 0, 0, 0], ["Zn", "1c", 0.5, 0.5, 0], ["N", "1b", 0, 0, 0.5]], "relaxed_in": "r²SCAN", "starting_structure": "a calculated one from the Alexandria database", "slab": {"atoms": 40, "thickness_A": 14.3, "surface_cell": {"a": 7.7, "b": 7.7, "gamma": 90.0}}}, "values": {"mean_surface_energy_J_per_m2": 0.95, "work_function_eV": [2.51, 3.63], "mean_tensile_surface_stress_averaged_over_directions_N_per_m": 1.2, "outer_atoms_move_out_from_slab_middle_A": [{"Sr": 0.19, "N": -0.03}, {"Co": -0.14, "Zn": 0.6}], "moment_within_spheres_of_topmost_atoms_μB": [{"Co": 1.51}, {"Co": 1.48}], "their_moment_within_spheres_in_the_crystal_μB": [{"Co": 1.33}, {"Co": 1.33}]}, "ground_state": {"method": "r²SCAN", "program": "dft", "energy_above_hull_meV_per_atom": 89, "magnetic_order": "antiferromagnetic"}, "notes_on_the_results": {"notes": ["Relaxing forms new Zn–Zn bonds of 2.52 Å, and doubles the face's cell.", "It moves Zn atoms by up to 1.6 Å, so the values are of a face that has rearranged, and may no longer end as it was cut.", "Another cut of this face gives 1.03 J/m²."]}, "run_times": {"this_property": ["The learned potential PET-OMat, first guess at the structure, which DFT may not use (10 atoms): 10 s on 4 vCPUs (AMD EPYC).", "The learned potential PET-OMat, screening and relaxations of candidate slabs, 3 runs (at most 96 atoms): from 89 s (1 face) to 6.6 min (12 faces) on 16 vCPUs (AMD EPYC), summing to 10 min.", "r²SCAN relaxation in a fixed cell, 4 runs (spin-polarised, cell with vacuum): from 35 s (20 atoms, 42 k-points, 4 steps) to 15 min (40 atoms, 28 k-points, 7 steps) on 16 vCPUs (Intel Xeon), summing to 27 min.", "r²SCAN single point, 8 runs (spin-polarised): from 33 s (10 atoms, 960 k-points) to 8.3 min (40 atoms, 64 k-points, cell with vacuum) on 16 vCPUs, summing to 22 min.", "Together these used 16 vCPU-hours.", "These runs were for 4 cuts of its faces together."]}}